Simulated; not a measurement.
{"formula": "Cr2C", "space_group": "Pnnm", "property": "magnetocrystalline anisotropy and orbital moments", "method": {"name": "r²SCAN with spin–orbit coupling, in the projected form, by second variation, summed by tetrahedra, without the spins' canting", "program": "dft", "known_error": "On 20 ferromagnetic metals in our tests, given their measured structures and orders, it had the measured easy direction for 16 and the anisotropy constant within a factor of two for 10, but another order can reverse its sign. r²SCAN has no unique form for spins that can tilt. On 60 random magnets with small cells, in the DFT code but with smearing, older PAW data and coarser k-meshes, the spin–orbit part in its multicollinear form, which we trust less, differed from the projected form's by a median of 21%, and had the other sign for 6."}, "notes": ["The anisotropy is for 0 K, and includes the dipolar energy. We haven't tested the orbital moments against measurements.", "The remaining notes are on the crystal's structure and ground state.", "r²SCAN puts the magnetic metals Cr, Fe and Co too low in energy beside many of their compounds, so one that has been made can seem unstable, most of all where that element is among its competing phases.", "r²SCAN can give a metal moments that are too large, or that the real one lacks, and can choose the wrong order."], "structure": {"cell": {"a": 4.53, "b": 4.77, "c": 2.941}, "sites": [["Cr", "4g", 0.2453, 0.3545, 0], ["C", "2a", 0, 0, 0]], "relaxed_in": "r²SCAN", "starting_structure": "a calculated one from the Alexandria database"}, "values": {"anisotropy_constant_MJ_per_m3": 0.21, "anisotropy_energy_meV_per_magnetic_atom": 0.021, "easy_axis": "c", "hard_axis": "b", "direction_is_clear_of_the_k_point_error": true, "orbital_moments_μB": {"spins along c": {"Cr": -0.01}, "spins along a": {"Cr": -0.008}}}, "ground_state": {"method": "r²SCAN", "program": "dft", "energy_above_hull_meV_per_atom": 13, "magnetic_order": "antiferromagnetic"}, "notes_on_the_results": {"notes": ["In the calculated order, spins are opposed in all of the Cr–Cr pairs at 2.62 Å and in all at 2.69 Å. The real crystal's pattern can be another.", "Spin–orbit coupling is added to the collinear state by second variation. In r²SCAN the spin moments within atomic spheres are Cr ±1.89 μB.", "The easiest direction is c. Spins along a cost 0.0208 meV per magnetic atom more, and along b, the hardest, 0.0509. The barrier between the first two is K = 0.209 MJ/m³, to within about 0.087 from the k-points and how they are summed.", "In meV per magnetic atom, the energy along a less that along c is made of +0.0070 from spin–orbit coupling in second variation with smearing, +0.0009 from removing the smearing and +0.0128 from the dipolar fields between the atoms (without a sample's shape). Half the change in each element's spin–orbit energy is Cr +0.0085, C −0.0007. That splits what two elements cause together equally between them, and would add up to the first part if second order were exact.", "Orbital moments are means over a site's atoms, projected on orthogonalised (Löwdin) atomic orbitals, in second variation, and positive where parallel to the atom's spin.", "The dipolar part is summed over the spin density of the run without spin–orbit coupling. It leaves out each atom's field on itself, taking an atom to be all the points that lie nearest to it. With touching spheres as the atoms, it would be +0.0122 meV per magnetic atom, in place of +0.0128.", "In its projected form, r²SCAN sees the spin density only along the direction that is being tested, so a tilt of the spins away from that direction has no exchange field. Symmetry lets the spins cant when they lie along some of these directions. The projected form leaves out the energy of that canting, which can exceed the whole anisotropy, and reverse its sign.", "The finest k-mesh has 5,488 points. The directions' energies are summed on it by tetrahedra, which have no smearing but converge more slowly with the k-mesh. The density, the spin and orbital moments and the elements' shares have a Gaussian smearing of 0.1 eV. The PAW data and the cutoff, of 528 eV, are the defaults of the DFT code.", "The remaining notes are on the crystal's structure and ground state.", "Another structure of this formula, one built by analogy with a form of V₂C, in space group Pbcn, lies 8 meV per atom below the crystal."]}, "run_times": {"this_property": ["r²SCAN single point (6 atoms, 686 k-points, spin-polarised): 17 s on 4 vCPUs (Intel Xeon).", "NumPy and SciPy, dipolar sum over the spin density: 2 s on 4 vCPUs (Intel Xeon).", "r²SCAN single point with force-theorem magnetic anisotropy, continued from the converged state (6 atoms, 686 k-points, 5,488-point k-mesh for the non-self-consistent bands, spin-polarised): 2.8 min on 4 vCPUs (Intel Xeon).", "Together these used 12 vCPU-minutes."]}}